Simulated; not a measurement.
{"formula": "Cu3VS4", "space_group": "P-43m", "property": "Pockels effect", "method": {"name": "r²SCAN perturbation theory for χ⁽²⁾, the Raman tensors, the Born charges and the vibrations at Γ, in a clamped cell at 0 K and at low optical frequency", "program": "The DFT code, with our own scripts for combining those by Veithen, Gonze and Ghosez's formula", "known_error": "In our tests on three crystals whose gaps in r²SCAN are under 1.5 eV, CdSe's r was 0.9 times the measured one, GaAs's 1.4 times, and CuCl's had the wrong sign."}, "notes": ["r is in Voigt's notation, with x, y and z along a, b and c. Symmetry gives the entries that aren't listed, and all change sign in the inverted crystal.", "Each largest value is over all polarisations of the light and directions of the field. The field's sense, which isn't given, is the one that makes r positive, and its parts' signs follow that.", "A field E changes the refractive index n by −n³rE/2.", "Copper's filled 3d levels lie too high in r²SCAN, which often makes the gap far too narrow, so the electrons' response may be several times too large.", "A direction in square brackets is a lattice vector's.", "The remaining notes are on the crystal's structure and ground state.", "r²SCAN puts Cu's and Ag's filled d levels too high, so such a compound's gap is typically 0.6 to 1.1 eV too narrow, and can close."], "values": {"largest_r_pm_per_V": 0.18, "largest_n3r_pm_per_V": 3.15, "largest_n3r_over_the_permittivity_along_the_field_pm_per_V": 0.44, "of_the_largest_r": {"light_polarised": "along [111]", "field": "along [111]", "electrons_part_pm_per_V": 0.37, "ions_part_pm_per_V": -0.19, "clamped_permittivity_along_the_field": 7.19, "vibrations_that_give_most": [{"frequency_cm-1": 211, "part_pm_per_V": -0.22, "kinetic_energy": "40% on Cu, 34% on S and 26% on V"}, {"frequency_cm-1": 451, "part_pm_per_V": 0.08, "kinetic_energy": "51% on V and 47% on S"}, {"frequency_cm-1": 292, "part_pm_per_V": -0.04, "kinetic_energy": "83% on S and 15% on Cu"}]}, "r_pm_per_V": {"r41": 0.15}, "electrons_parts_pm_per_V": {"r41": 0.32}, "ions_parts_pm_per_V": {"r41": -0.17}, "refractive_index": 2.615}, "structure": {"cell": {"a": 5.375}, "sites": [["Cu", "3c", 0, 0.5, 0.5], ["V", "1b", 0.5, 0.5, 0.5], ["S", "4e", 0.2632, 0.2632, 0.2632]], "relaxed_in": "r²SCAN", "starting_structure": "a measured one from the Crystallography Open Database"}, "ground_state": {"method": "r²SCAN", "program": "dft", "energy_above_hull_meV_per_atom": 0, "magnetic_order": "none"}, "notes_on_the_results": {"notes": ["The electrons' response keeps r²SCAN's own gap, which is about 1.4 eV on its k-mesh, though a mesh can miss the band edges. The cell is clamped, as above its acoustic resonances, so the part that a piezoelectric strain adds is left out.", "The product n³r is largest for about the same light and field as r.", "The ratio of n³r to the clamped permittivity along the field is largest for about the same light and field as r."]}, "run_times": {"this_property": ["r²SCAN DFPT Raman tensors and χ⁽²⁾ with their ground state (8 atoms, 5×5×5 k-mesh, further k-points of its own for the field's response): 27 s on 16 vCPUs (AMD EPYC).", "r²SCAN DFPT Γ-point phonons, permittivity and Born charges with their ground state (8 atoms, 5×5×5 k-mesh, further k-points of its own for the field's response): 19 s on 16 vCPUs (AMD EPYC).", "Together these used 12 vCPU-minutes."]}}